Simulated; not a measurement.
{"guest": "Cu", "face": "Ti₅Si₃(0001)", "about": "Cu in place of Si, from the face inwards. That bears on whether it gathers at the face of a growing film of Ti5Si3, or is buried in it. The face was cut from the crystal with a = 7.44, c = 5.10 Å, with Si and Ti outermost. In r²SCAN+rVV10 a thinner clean slab has a lower magnetic state, which isn't used.", "method": "Plane-wave PAW DFT in VASP 6.6.1, with its usual datasets at 450 eV. rev-vdW-DF2 made the structures, from the proposals of the learned potential PET-MAD. RPBE, BEEF-vdW and r²SCAN+rVV10 are single points on those, with all lengths scaled to each one's own lattice. The face is an ideal one, in a small cell with no other defect, and energies are electronic unless they say otherwise. The slab is Ti28Si18, 12.8 Å thick with its lowest 16 atoms held, in a cell of 0.48 nm² by 26.3 Å. Its k-mesh is 3×3 for structures and 5×5 for energies, which are extrapolated from a Gaussian smearing of 0.2 eV, and have a dipole correction. The slab's runs have no spin, and each state was tested for a magnet from one start in rev-vdW-DF2. Against rev-vdW-DF2's, lengths are +1.1% in RPBE, +0.2% in BEEF-vdW, +0.0% in r²SCAN+rVV10. The guest is counted from solid Cu, and the atom that it replaces from solid Si, which needn't be in equilibrium with this compound.", "search": "One Si atom was replaced in each of 3 of its planes. At each site, PET-MAD relaxed 32 starts up to 1.5 Å off the site, and DFT the lowest one or two that stayed within 2.4 Å of it and left the other atoms on theirs. Any structure in which whole planes of the film had slid was set aside, even if lower, since these values are for the unfaulted film. The guest may be lower between the atoms, on top of the face, or where a neighbour has filled the site, none of which is sought here, and nor is any barrier.", "known_errors": ["Our check against measurements, mostly quoted ones, had only lone atoms in pure metals, with no halogen and only two on a lattice site. It added the interstitials' zero-point energies. For the deepest H's energy against the enthalpy of solution in the bulk, in 14 cases (H), rev-vdW-DF2 was off by a mean 0.11 eV (24% of their mean size), and by 21% in the changes between them, which met our mark. The first figure is 42% in RPBE, 52% in BEEF-vdW and 23% in r²SCAN+rVV10. For the face's state against the deepest, beside the enthalpy of segregation, in 15 cases (C, S, Si and H), rev-vdW-DF2 was off by a mean 0.29 eV (23% of their mean size), and by 56% in the changes between them, which missed our mark. The first figure is 25% in RPBE, 25% in BEEF-vdW and 30% in r²SCAN+rVV10. Those on a lattice site were off by 0.70 eV (50%) and 0.75 eV (79%), against measurements that we had marked beforehand as weak.", "In random samples, the differences between a case's states and tops moved by a mean 0.01 eV (1% of their mean size) and at most 0.10 eV, in 174 cases, with two more k-points each way in rev-vdW-DF2. Lone atoms' formation energies then moved by a mean 0.01 eV (1% of their mean size) and at most 0.14 eV, in 171 cases. The Bader charges' grid wasn't tested.", "Our DFT code, a second code with its own datasets, differed on the energies between states and tops by a mean 0.02 eV (1% of their mean size) and at most 0.14 eV, in 122 cases, and in r²SCAN+rVV10 by a mean 0.02 eV (1% of their mean size) and at most 0.15 eV, in 122 cases. It didn't repeat the formation energies.", "On lattice sites, a larger slab moved those differences in rev-vdW-DF2 by a mean 0.11 eV (13% of their mean size) and at most 0.53 eV, in 18 cases, and the formation energies by a mean 0.09 eV (5% of their mean size) and at most 0.59 eV, in 20 cases.", "Between the atoms, a larger slab moved those differences in rev-vdW-DF2 by a mean 0.08 eV (4% of their mean size) and at most 0.37 eV, in 9 cases, and the formation energies by a mean 0.05 eV (4% of their mean size) and at most 0.20 eV, in 9 cases.", "With three times the starts, on the same potential, 1 of 119 states and 1 of 15 tops were new or over 0.05 eV lower."], "sites": [{"site_under_the_outermost_atoms_Å": 0.0, "the_guest_lies": "in the site", "formation_energy_eV": {"rev-vdW-DF2": 1.91, "RPBE": 1.88, "BEEF-vdW": 1.83, "r²SCAN+rVV10": 2.21, "range": "0.38 eV, 19% of their mean size", "signs": "agree"}, "energy_over_that_at_5.1_Å_eV": {"rev-vdW-DF2": -0.21, "RPBE": -0.18, "BEEF-vdW": -0.34, "r²SCAN+rVV10": 0.0, "range": "0.34 eV, 186% of their mean size", "signs": "too near zero to tell"}, "in_rev-vdW-DF2": {"move_off_the_site_Å": 0.15, "height_over_the_clean_face's_outermost_atoms_Å": 0.07, "nearest_neighbours_Å": {"Ti": [2.49, 2.49, 2.66, 2.66, 2.87, 2.89]}, "bader_charge_e": -0.94, "largest_move_of_a_film_atom_Å": 0.31, "it_and_its_neighbours_Å": "Cu 0.00 0.00 0.07; Ti -1.41 -1.64 -1.16; Ti 2.13 0.40 -1.16; Ti 0.30 2.63 -0.19; Ti -2.43 1.06 -0.19; Ti 1.43 -2.47 -0.28; Ti -0.60 1.03 -2.56"}}, {"site_under_the_outermost_atoms_Å": 2.6, "the_guest_lies": "in the site", "formation_energy_eV": {"rev-vdW-DF2": 1.93, "RPBE": 1.89, "BEEF-vdW": 1.98, "r²SCAN+rVV10": 2.0, "range": "0.11 eV, 6% of their mean size", "signs": "agree"}, "energy_over_that_at_5.1_Å_eV": {"rev-vdW-DF2": -0.19, "RPBE": -0.18, "BEEF-vdW": -0.19, "r²SCAN+rVV10": -0.21, "range": "0.03 eV, 16% of their mean size", "signs": "agree"}, "in_rev-vdW-DF2": {"move_off_the_site_Å": 0.07, "height_over_the_clean_face's_outermost_atoms_Å": -2.59, "nearest_neighbours_Å": {"Ti": [2.5, 2.56, 2.56, 2.63, 2.63, 2.66, 2.78, 2.78, 2.82], "Si": [2.93, 2.93]}, "bader_charge_e": -1.33, "largest_move_of_a_film_atom_Å": 0.14, "it_and_its_neighbours_Å": "Cu 0.00 0.00 -2.59; Ti -1.05 0.00 -0.32; Ti 0.70 2.12 -3.84; Ti 0.70 -2.12 -3.84; Ti -2.10 1.58 -2.58; Ti -2.10 -1.58 -2.58; Ti 2.66 0.00 -2.64; Ti 0.76 2.22 -1.10; Ti 0.76 -2.22 -1.10; Ti -1.17 0.00 -5.15; Si 1.49 0.00 -5.10; Si 1.58 0.00 -0.11"}}, {"site_under_the_outermost_atoms_Å": 5.1, "the_guest_lies": "in the site", "formation_energy_eV": {"rev-vdW-DF2": 2.12, "RPBE": 2.06, "BEEF-vdW": 2.17, "r²SCAN+rVV10": 2.21, "range": "0.15 eV, 7% of their mean size", "signs": "agree"}, "in_rev-vdW-DF2": {"move_off_the_site_Å": 0.03, "height_over_the_clean_face's_outermost_atoms_Å": -5.11, "nearest_neighbours_Å": {"Ti": [2.58, 2.58, 2.6, 2.6, 2.62, 2.62, 2.71, 2.77, 2.79], "Si": [2.92, 3.0]}, "bader_charge_e": -1.35, "largest_move_of_a_film_atom_Å": 0.06, "it_and_its_neighbours_Å": "Cu 0.00 0.00 -5.11; Ti -2.39 0.97 -5.12; Ti 0.36 2.55 -5.12; Ti 2.25 0.40 -3.86; Ti -1.47 -1.75 -3.86; Ti -1.46 -1.74 -6.41; Ti 2.24 0.39 -6.41; Ti 1.35 -2.35 -5.13; Ti -0.56 0.97 -2.57; Ti -0.55 0.95 -7.67; Si 0.78 -1.35 -2.63; Si 0.79 -1.37 -7.65"}}], "run_times": ["rev-vdW-DF2 single points on a crystal at several volumes in VASP, 3 runs (1 to 16 atoms): 395 to 1,258 s each on 16 vCPUs (AMD EPYC, Intel Xeon).", "RPBE single points on a crystal at several volumes in VASP, 3 runs (1 to 16 atoms): 23 to 595 s each on 16 vCPUs (AMD EPYC).", "BEEF-vdW single points on a crystal at several volumes in VASP, 3 runs (1 to 16 atoms): 333 to 1,285 s each on 16 vCPUs (AMD EPYC, Intel Xeon).", "r²SCAN+rVV10 single points on a crystal at several volumes in VASP, 3 runs (1 to 16 atoms): 81 to 1,272 s each on 16 vCPUs (AMD EPYC, Intel Xeon).", "a search with the learned potential PET-MAD, 4 runs (46 atoms): 28 to 52 s each on 16 vCPUs (AMD EPYC, Intel Xeon).", "rev-vdW-DF2 relaxation of a slab in VASP, with the learned potential PET-MAD choosing the steps, 5 runs (46 atoms): 838 to 2,644 s each on 16 vCPUs (AMD EPYC).", "rev-vdW-DF2 single point on a slab in VASP, with Bader's charges by critic2, 4 runs (46 atoms): 1,152 to 3,618 s each on 16 vCPUs (AMD EPYC, Intel Xeon).", "RPBE, BEEF-vdW and r²SCAN+rVV10 single points on a slab in VASP, 4 runs (46 atoms): 3,816 to 18,632 s each on 16 vCPUs (AMD EPYC).", "rev-vdW-DF2 test for spin in VASP, 4 runs (46 atoms): 6,282 to 6,961 s each on 16 vCPUs (AMD EPYC, Intel Xeon)."]}